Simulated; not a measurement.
{"material": "monolayer α-In₂Se₃ (octahedral In down) on Ti₃C₂Cl₂", "family": "contacts to monolayer semiconductors", "design": {"channel": "octa-down-In2Se3", "contact": "Ti3C2Cl2", "face": null}, "system": "monolayer α-In₂Se₃ (octahedral In down) on Ti₃C₂Cl₂", "channel": "α-In₂Se₃ (octahedral In down)", "contact": "Ti₃C₂Cl₂", "contact_structure": "chlorine-ended MXene", "contact_face": "(0001)", "method": "One unstrained sheet on a slab of the contact, relaxed in r²SCAN+rVV10 by our DFT code, with 0.1 eV of Gaussian smearing, from a structure that the learned potential PET-MAD had chosen and relaxed. The free sheet's HSE06 band edges, with spin–orbit shifts from r²SCAN in VASP, are placed by the electrostatic potential at the sheet's innermost atoms. The values are the cells' weighted mean.", "check_against_measurements": {"summary": "Against published spectra of 18 monolayers on clean conductors (such as those of Bruix et al.), hole barriers were 0.20 eV off (root mean square, and 0.64 at worst), and the change from one channel to another 0.13 eV off, while three monolayer transistors' electron barriers (Xing et al. and Liu et al.) were 0.16 to 0.63 eV under the calculated ones. The change from one contact to another is much less sure: in those spectra it was 0.23 eV off, no better than predicting no change (0.20), and in devices, mostly of thicker flakes that were calculated as one sheet, it was 0.34 eV off against 0.42, a gain that rests on one laboratory's series, with only 5 of 14 large calculated changes measured at half their size or more. One more measured contact gave no result, as its relaxation didn't settle. A later comparison, with one spectrum each of MoSSe, WSSe, PtTe₂, phosphorene, arsenene and PbI₂ (such as that of Sakano et al.), was worse: their hole barriers were 0.38 eV off (0.73 for phosphorene), and a change of channel 0.41 eV, against 0.73 for predicting none. Beyond those, only the dichalcogenides of Mo and W, PtSe₂, InSe and GaSe were compared. The other properties, the metallic compounds and most of the other contacts weren't.", "properties": {"electron barrier": {"bar": "missed, with an error of 0.23 eV in a change of contact in spectra, against 0.20 for predicting no change, though it met the bar in devices and, over all the spectra, for a change of channel", "least_change_taken_as_resolved": "0.45 eV"}, "hole barrier": {"bar": "missed, with an error of 0.23 eV in a change of contact in spectra, against 0.20 for predicting no change, though it met the bar in devices and, over all the spectra, for a change of channel", "least_change_taken_as_resolved": "0.45 eV"}}, "failed": {"a barrier's change between two contacts, against spectra": "an error in a change of 0.23 eV, against a bar of 0.40 and 0.20 for predicting no change, though it beat that against devices"}}, "limits": "This is an ideal, clean and static contact to an undoped sheet, unlike a metal that is evaporated straight onto one. The free sheet's edges are moved rigidly, which leaves out the contact's screening of the gap and the mixing of their states. Barriers read from transistors can be far lower. Only pure Fe, Co and Ni have spin, and no charge density wave is looked for, though a contact's free top layer can relax into one. The sheet can shift one thin slab's work function by up to about 0.3 eV.", "notes": ["its edges are moved with the potential at its middle, so once carriers enter a band that lies on one side, the barriers can be off by about 0.3 eV"], "caution": "Some of these results are doubtful; see the notes after them.", "definitions": "The electron barrier is the sheet's conduction edge less the Fermi level, and the hole barrier the Fermi level less its valence edge. The spacing is between the two facing planes of atoms. The work of separation parts the two without letting either relax.", "free_sheet": {"structure": "α", "lattice_A": [4.028, 4.028], "ionisation_energy_eV": 6.893, "electron_affinity_eV": 5.355}, "values": {"electron_barrier_eV": -0.189, "hole_barrier_eV": 1.727, "work_function_of_slab_underside_eV": 4.271, "vacuum_level_change_on_adding_sheet_eV": -0.334, "rigid_work_of_separation_J_per_m2": 0.272, "spacing_between_outer_planes_A": 3.421}, "cells": [{"contact_thickness": "1 layer", "contact_strains": [-0.0405, -0.0405], "area_A2": 56.2, "weight": 1, "values": {"electron_barrier_eV": -0.189, "hole_barrier_eV": 1.727, "work_function_of_slab_underside_eV": 4.271, "vacuum_level_change_on_adding_sheet_eV": -0.334, "rigid_work_of_separation_J_per_m2": 0.272, "spacing_between_outer_planes_A": 3.421}, "largest_force_eV_per_A": 0.014, "structure_from_learned_potential": {"cell_A": [[8.056, 0.0, 0.0], [-4.028, 6.976, 0.0], [0.0, 0.0, 32.385]], "symbols": ["Se", "In", "Se", "In", "Se", "Se", "In", "Se", "In", "Se", "Se", "In", "Se", "In", "Se", "Se", "In", "Se", "In", "Se", "Cl", "Cl", "Cl", "Cl", "Cl", "Cl", "Cl", "Ti", "Ti", "Ti", "Ti", "Ti", "Ti", "Ti", "C", "C", "C", "C", "C", "C", "C", "Ti", "Ti", "Ti", "Ti", "Ti", "Ti", "Ti", "C", "C", "C", "C", "C", "C", "C", "Ti", "Ti", "Ti", "Ti", "Ti", "Ti", "Ti", "Cl", "Cl", "Cl", "Cl", "Cl", "Cl", "Cl"], "positions_A": [[4.078, 6.851, 25.382], [4.078, 9.177, 24.143], [4.078, 9.186, 21.632], [6.09, 8.018, 19.957], [4.077, 6.85, 18.658], [2.066, 10.34, 25.385], [2.064, 12.665, 24.144], [2.071, 12.666, 21.633], [4.078, 11.504, 19.934], [2.06, 10.34, 18.64], [8.107, 6.852, 25.385], [8.106, 9.177, 24.147], [8.108, 9.179, 21.634], [10.116, 8.016, 19.95], [8.099, 6.858, 18.64], [6.092, 10.34, 25.384], [6.09, 12.665, 24.143], [6.088, 12.667, 21.632], [8.105, 11.501, 19.959], [6.095, 10.34, 18.641], [-0.001, 0.0, 15.214], [2.873, 0.998, 15.24], [0.57, 2.988, 15.243], [-1.727, 4.987, 15.239], [5.752, 1.987, 15.238], [3.456, 3.988, 15.24], [1.155, 5.976, 15.236], [2.877, 5.647, 13.506], [-2.299, 6.646, 13.507], [-0.576, 1.664, 13.507], [5.179, 3.656, 13.513], [4.604, 0.665, 13.512], [2.301, 2.659, 13.514], [0.0, 4.652, 13.513], [6.329, 0.331, 12.423], [1.152, 1.329, 12.424], [-1.151, 3.323, 12.425], [4.605, 5.314, 12.423], [4.028, 2.325, 12.428], [1.726, 4.316, 12.425], [-0.573, 6.311, 12.425], [-0.0, 0.002, 11.12], [2.878, 0.999, 11.121], [0.575, 2.992, 11.12], [-1.726, 4.985, 11.12], [5.753, 1.996, 11.12], [3.452, 3.987, 11.12], [1.15, 5.981, 11.12], [2.877, 5.648, 9.819], [-2.302, 6.644, 9.819], [-0.575, 1.661, 9.819], [5.179, 3.654, 9.819], [4.603, 0.664, 9.819], [2.302, 2.658, 9.819], [0.0, 4.651, 9.819], [6.33, 0.332, 8.733], [1.151, 1.329, 8.733], [-1.151, 3.322, 8.733], [4.603, 5.315, 8.733], [4.028, 2.326, 8.733], [1.726, 4.319, 8.733], [-0.575, 6.312, 8.733], [0.0, 0.0, 7.0], [2.877, 0.997, 7.0], [0.575, 2.99, 7.0], [-1.726, 4.983, 7.0], [5.754, 1.993, 7.0], [3.452, 3.986, 7.0], [1.151, 5.98, 7.0]]}, "structure_after_dft": {"cell_A": [[8.056, 0.0, 0.0], [-4.028, 6.976, 0.0], [0.0, 0.0, 32.385]], "symbols": ["Se", "In", "Se", "In", "Se", "Se", "In", "Se", "In", "Se", "Se", "In", "Se", "In", "Se", "Se", "In", "Se", "In", "Se", "Cl", "Cl", "Cl", "Cl", "Cl", "Cl", "Cl", "Ti", "Ti", "Ti", "Ti", "Ti", "Ti", "Ti", "C", "C", "C", "C", "C", "C", "C", "Ti", "Ti", "Ti", "Ti", "Ti", "Ti", "Ti", "C", "C", "C", "C", "C", "C", "C", "Ti", "Ti", "Ti", "Ti", "Ti", "Ti", "Ti", "Cl", "Cl", "Cl", "Cl", "Cl", "Cl", "Cl"], "positions_A": [[4.076, 6.851, 25.359], [4.076, 9.176, 24.128], [4.077, 9.185, 21.613], [6.092, 8.018, 19.954], [4.079, 6.851, 18.638], [2.064, 10.34, 25.364], [2.064, 12.664, 24.13], [2.068, 12.664, 21.615], [4.08, 11.507, 19.926], [2.062, 10.343, 18.618], [8.105, 6.851, 25.364], [8.105, 9.177, 24.135], [8.107, 9.178, 21.617], [10.12, 8.019, 19.947], [8.104, 6.862, 18.618], [6.089, 10.339, 25.362], [6.089, 12.664, 24.129], [6.088, 12.666, 21.613], [8.107, 11.502, 19.954], [6.098, 10.339, 18.618], [-0.0, 0.002, 15.179], [2.874, 0.999, 15.207], [0.572, 2.989, 15.206], [-1.726, 4.987, 15.207], [5.753, 1.989, 15.203], [3.457, 3.989, 15.205], [1.155, 5.977, 15.204], [2.877, 5.647, 13.47], [-2.3, 6.645, 13.471], [-0.576, 1.662, 13.47], [5.18, 3.655, 13.475], [4.604, 0.664, 13.475], [2.302, 2.658, 13.476], [0.0, 4.651, 13.475], [6.329, 0.332, 12.404], [1.152, 1.33, 12.405], [-1.151, 3.324, 12.406], [4.604, 5.315, 12.405], [4.028, 2.326, 12.408], [1.725, 4.318, 12.406], [-0.574, 6.312, 12.406], [0.0, 0.0, 11.12], [2.878, 0.997, 11.122], [0.576, 2.99, 11.121], [-1.726, 4.983, 11.121], [5.754, 1.994, 11.121], [3.453, 3.986, 11.122], [1.151, 5.98, 11.121], [2.877, 5.648, 9.835], [-2.302, 6.644, 9.835], [-0.575, 1.661, 9.835], [5.179, 3.654, 9.835], [4.603, 0.664, 9.835], [2.302, 2.658, 9.835], [0.0, 4.651, 9.835], [6.33, 0.332, 8.771], [1.151, 1.329, 8.771], [-1.151, 3.322, 8.771], [4.603, 5.315, 8.771], [4.028, 2.326, 8.771], [1.726, 4.319, 8.771], [-0.575, 6.312, 8.771], [0.0, 0.0, 7.036], [2.877, 0.997, 7.036], [0.575, 2.99, 7.036], [-1.726, 4.983, 7.036], [5.754, 1.993, 7.036], [3.452, 3.986, 7.036], [1.151, 5.98, 7.036]]}}], "notes_on_the_results": {"known_limit": "For monolayer α-In₂Se₃ (octahedral In down) on Ti₃C₂Cl₂, the barriers depend on where in the sheet its HSE06 edges are lined up. If r²SCAN+rVV10's potential is read at the face that is away from the contact, in place of the innermost atoms, the electron barrier is about 0.11 eV higher, and the hole barrier as much lower, which is 7% of the sheet's gap. Which reading is the better is untested here, so that is an uncertainty, and not a correction. Both come from the same runs of our DFT code, and differ because the contact doesn't shift the potential evenly through the sheet.", "notes": ["the sheet is polar, so its ionisation energy and affinity are those of the side that faces the contact; on the free sheet's far side the vacuum level differs from that side's by −1.36 eV, in r²SCAN", "in the slab's own method the sheet's conduction edge lies at −0.32 eV from the Fermi level, so with 0.1 eV of smearing electrons enter that band and hold the Fermi level there; the electron barrier uses HSE06's edge with its spin–orbit shift, which lies at +0.13 eV from that one"]}, "run_times": ["starting structure from the learned potential PET-MAD (69 atoms): 30 s on 16 vCPUs (AMD EPYC).", "r²SCAN+rVV10 relaxation in our DFT code (69 atoms): 360 s on 16 vCPUs (Intel Xeon).", "r²SCAN+rVV10 single point in our DFT code (69 atoms): 115 s on 60 vCPUs (AMD EPYC).", "r²SCAN+rVV10 single points on the whole and its two parts in our DFT code (69 atoms): 230 s on 16 vCPUs (Intel Xeon)."]}